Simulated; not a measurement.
{"formula": "KNa2In3Cl6", "space_group": "C2/m", "property": "band gap", "method": {"name": "HSE06, without phonons or spin–orbit coupling, but for the values that name the coupling", "program": "dft", "known_error": "In our tests on 31 oxides and halides of Zn, Cd, Ga, In, Ge, Sn or Sb, HSE06's gap was nearly always narrower than the measured one, by 0.55 eV on average."}, "notes": ["HSE06's band edges were sought on its k-mesh, at points where the ground state's bands lie at or near their edges, and where its own levels pointed to a narrower gap. So a place that symmetry doesn't fix is usually taken from those bands, and is only rough.", "Coordinates of k are in the reciprocal axes of the conventional cell."], "values": {"band_gap_eV": 3.39, "gap_type": "indirect", "valence_top_at": "zone-boundary point k = (0, 0, 0.5)", "conduction_bottom_at": "zone-boundary point k = (0.5, 0.5, 0)", "least_direct_gap_eV": 3.5, "least_direct_gap_at": "near k = (0.92, 0.47, −0.04)", "band_gap_with_spin_orbit_eV": 3.37}, "structure": {"cell": {"a": 19.178, "b": 4.158, "c": 8.713, "beta": 105.69}, "sites": [["K", "2a", 0, 0, 0], ["Na", "4i", 0.3251, 0, 0.6654], ["In", "2c", 0, 0, 0.5], ["In", "4i", 0.3356, 0, 0.1908], ["Cl", "4i", 0.1826, 0, 0.1149], ["Cl", "4i", 0.1776, 0, 0.5619], ["Cl", "4i", 0.4703, 0, 0.7394]], "relaxed_in": "r²SCAN+rVV10", "starting_structure": "a calculated one from the Alexandria database"}, "ground_state": {"method": "r²SCAN+rVV10", "program": "dft", "energy_above_hull_meV_per_atom": 71, "band_gap_eV": 2.86, "magnetic_order": "none"}, "notes_on_the_results": {"notes": ["The gap with spin–orbit coupling is HSE06's, less the 0.02 eV that the coupling takes from the gap in r²SCAN on this structure."]}, "run_times": {"this_property": ["HSE06 single point with band energies (12 atoms, 36 k-points, bands at 4 k-points): 29 s on 16 vCPUs (Intel Xeon).", "r²SCAN single point, 2 runs (12 atoms): 10 s (36 k-points) and 20 s (135 k-points) on 4 vCPUs (Intel Xeon).", "r²SCAN single point with band energies (12 atoms, 36 k-points, bands at 66 k-points): 8 s on 16 vCPUs (Intel Xeon).", "r²SCAN single point with band energies (12 atoms, 36 k-points, bands at 35 k-points): 53 s on 4 vCPUs (Intel Xeon).", "r²SCAN+SOC single point with band energies (12 atoms, 36 k-points, with a search for the band edges over many further k-points): 9 s on 16 vCPUs (AMD EPYC).", "Together these used 18 vCPU-minutes.", "Of these, the runs added for a study of the band edges with spin–orbit coupling (methods run: r²SCAN, r²SCAN+SOC) used 10 vCPU-minutes.", "A calculation may also rest on runs that weren't added for it."]}}